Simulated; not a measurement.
{"formula": "Sr3Ca2Bi4", "space_group": "P2_1/c", "property": "orbital make-up of the electronic states", "method": {"name": "r²SCAN+rVV10, with Löwdin's projections of the states", "program": "our DFT code", "known_error": "In our tests on 61 crystals, our DFT code and VASP agreed within 0.05 eV on a centre and 1 point on a share nine times in ten, but another choice of orbitals often changes a share by 10 to 60% of itself, and typically moves a centre by 0.1 eV, or by 0.3 for an early metal's d and 0.7 for a metal's p."}, "notes": ["Our DFT code projects the states on free atoms' orbitals, made orthogonal by Löwdin's method, and our own script averages over energy, so counts and shares are approximate.", "A shell's centre is the mean energy of the middle 80% of its filled states, over all its element's atoms, and its marks are the means around their 10% and 90% points. Its count includes its share of the bonds, so a formally empty shell has one too.", "Energies are from the valence-band top, and states are counted down to −17 eV. A shell may have gaps between its marks, so its centre is a mean and needn't be a level. Weight in a distant band can pull a mark far out, and the centre too.", "The shares of the highest filled and the lowest empty state are means over any states that are degenerate with them. Those within 0.3 eV can differ, since a flatter band nearby can outweigh that state.", "The rest of the states lies in shells that aren't named, such as most elements' outer s, or in no orbital, as between the atoms. Most metals' empty p shells aren't projected on, so their neighbours' counts and shares take in part of that weight.", "The empty d shells of Sr and Ca are projected on for the shares, and not for the counts.", "The d shells of Sr and Ca are wide enough to take in part of the neighbours' states, so their weight in the filled states can be too high.", "These states are calculated without spin–orbit coupling, which would split Bi 6p, and could mix or swap the make-up of the band edges.", "The remaining notes are on the crystal's structure and ground state.", "The ground state's two gaps alone don't show whether spin–orbit coupling has inverted the bands.", "Without spin–orbit coupling, the gap in r²SCAN+rVV10 of a compound of Pb, Bi or Po can be far wider than the real one, as it is in PbTe and Bi₂Te₃."], "values": {"filled_shells": {"Bi 6s": {"electrons_per_atom": 1.8, "centre_eV": -10.33, "lower_mark_eV": -11.6, "upper_mark_eV": -9.4}, "Bi 6p": {"electrons_per_atom": 4.7, "centre_eV": -1.78, "lower_mark_eV": -3.3, "upper_mark_eV": -0.6}}, "shares_within_0.3_eV_of_the_valence_band_top_percent": {"Bi 6p": 70, "Sr 4d": 14, "Ca 3d": 11, "Bi 6s": 1, "the rest": 4}, "shares_within_0.3_eV_of_the_conduction_band_bottom_percent": {"Bi 6p": 48, "Sr 4d": 28, "Ca 3d": 9, "Bi 6s": 6, "the rest": 9}, "shares_of_the_highest_filled_state_percent": {"Bi 6p": 76, "Ca 3d": 12, "Sr 4d": 7, "Bi 6s": 1, "the rest": 4}, "shares_of_the_lowest_empty_state_percent": {"Bi 6p": 45, "Sr 4d": 28, "Ca 3d": 9, "Bi 6s": 7, "the rest": 11}}, "structure": {"cell": {"a": 9.176, "b": 8.692, "c": 8.51, "beta": 112.67}, "sites": [["Sr", "2a", 0, 0, 0], ["Sr", "4e", 0.3253, 0.1899, 0.4507], ["Ca", "4e", 0.2774, 0.6481, 0.2765], ["Bi", "4e", 0.0093, 0.1283, 0.6248], ["Bi", "4e", 0.407, 0.5456, 0.6783]], "relaxed_in": "r²SCAN+rVV10", "starting_structure": "a guess, made by putting other elements into another crystal's structure, and relaxing or resizing it with learned potentials"}, "ground_state": {"method": "r²SCAN+rVV10", "program": "our DFT code", "energy_above_hull_meV_per_atom": 5, "magnetic_order": "none"}, "run_times": {"this_property": ["Our DFT code, r²SCAN+rVV10 single point with density of states, 2 runs (18 atoms, 4×4×4 k-mesh, 7×7×7 k-mesh for the density of states): 74 to 77 s each on 16 vCPUs (AMD EPYC).", "Of these, the runs added for the analysis of the shells (methods run: r²SCAN+rVV10) used 21 vCPU-minutes.", "Of these, the runs added for the analysis of the band edges (methods run: r²SCAN+rVV10) used 20 vCPU-minutes.", "A calculation may also rest on runs that weren't added for it."]}}